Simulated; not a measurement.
{"formula": "Y3Mg3RhIr2", "space_group": "P-62m", "property": "relaxed structure and formation energy", "method": {"name": "r²SCAN", "program": "our DFT code", "known_error": "On alloys and other crystals with few anions or none in our tests, it missed measured formation enthalpies by 0.05 eV per atom and volumes by 1.5% on average. Its competing phases and elements may have used one too. Put on one zero, their energies agreed within 0.13 meV per atom in nine of ten, but about one magnetic run in fifty ended in another state."}, "notes": ["A learned potential took the relaxation's first steps, and DFT finished it. No distortion of lower symmetry was looked for, except any that an order of spins or orbitals brings, so the crystal may be unstable against one.", "The values with spin–orbit coupling rest on a further run, with no atom moved. All the others leave it out. In our tests on six compounds, our DFT code and VASP differed by 0.01 eV per atom on average in the coupling's effect on the formation energy.", "The hull is built from a list of measured and predicted phases of these elements, in the same method. Most of those were relaxed by a learned potential and then loosely by DFT, which in a few left the potential's cell as it was.", "In our tests the cohesive energies of 22 transition metals missed by 0.4 eV per atom on average, and a compound carries its elements' errors in proportion.", "The states at the Fermi level are averaged over about 0.1 eV.", "The formation energy is relative to hcp Y (ferromagnetic in r²SCAN, unlike the real metal; the moments lower that metal by about 40 meV per Y atom), hcp Mg, fcc Rh and fcc Ir.", "Our list of phases has no other structure of this formula, so none was compared."], "structure": {"cell": {"a": 7.249, "c": 4.046}, "sites": [["Y", "3f", 0.4129, 0, 0], ["Mg", "3g", 0.7566, 0, 0.5], ["Rh", "1a", 0, 0, 0], ["Ir", "2d", "1/3", "2/3", 0.5]], "relaxed_in": "r²SCAN", "before_relaxation": {"source": "a calculated one from the Open Quantum Materials Database", "space_group": "P-62m", "cell": {"a": 7.293, "c": 4.053}, "sites": [["Y", "3f", 0.4115, 0, 0], ["Mg", "3g", 0.7549, 0, 0.5], ["Rh", "1a", 0, 0, 0], ["Ir", "2d", "1/3", "2/3", 0.5]]}}, "values": {"formation_energy_eV_per_atom": -0.695, "energy_above_hull_meV_per_atom": 3, "cohesive_energy_eV_per_atom": 4.83, "band_gap_eV": 0.0, "states_at_fermi_level_per_eV_per_atom": 0.49, "unenhanced_sommerfeld_coefficient_mJ_per_K2_per_mol_of_atoms": 1.15, "density_g_per_cm3": 7.46, "volume_Å3_per_atom": 20.46, "magnetic_order": "none", "formation_energy_with_spin_orbit_eV_per_atom": -0.678, "band_gap_with_spin_orbit_eV": 0.0, "states_at_fermi_level_with_spin_orbit_per_eV_per_atom": 0.51, "dimensions_of_bonding": 3, "is_polar": false, "nearest_neighbours_Å": {"Mg–Rh": 2.68, "Mg–Ir": 2.8, "Y–Ir": 2.98}, "neighbours": {"Y": "4 Ir at 2.98 Å, 1 Rh at 2.99 Å and 6 Mg (2 at 3.21 and 4 at 3.30 Å)", "Mg": "2 Rh at 2.68 Å, 2 Ir at 2.80 Å, 2 Mg at 3.06 Å and 6 Y (2 at 3.21 and 4 at 3.30 Å)", "Rh": "6 Mg at 2.68 Å and 3 Y at 2.99 Å", "Ir": "3 Mg at 2.80 Å and 6 Y at 2.98 Å"}, "shortest_distances_of_other_pairs_Å": {"Y–Y": 3.79}, "lowest_mixture_of_other_formulas": [{"formula": "YMgIr", "space_group": "Pnma", "share_of_atoms": 0.667, "formation_energy_eV_per_atom": -0.714, "structure_is_from": "OQMD"}, {"formula": "YMgRh", "space_group": "Pnma", "share_of_atoms": 0.333, "formation_energy_eV_per_atom": -0.664, "structure_is_by_analogy": true}], "energy_above_that_mixture_meV_per_atom": 3}, "notes_on_the_results": {"notes": ["No lower state came from starting with parallel or opposed spins."]}, "run_times": {"relaxation_and_ground_state": ["The learned potential PET-MAD, first guess at the structure, which DFT may not use (9 atoms): 11 s on 4 vCPUs (Intel Xeon).", "Our DFT code, r²SCAN single point, 11 runs: from 10 s (9 atoms, 225 k-points, light settings) to 42 s (18 atoms, 5×5×5 k-mesh, spin-polarised, light settings) on 4 vCPUs (AMD EPYC), summing to 3.6 min.", "Our DFT code, r²SCAN single point, 3 runs (18 atoms, spin-polarised, light settings): from 28 s to 29 s (both of those: 180 k-points) on 16 vCPUs (AMD EPYC), summing to 86 s.", "Our DFT code, r²SCAN relaxation (9 atoms, 225 k-points, 4 steps): 21 s on 4 vCPUs (AMD EPYC).", "Our DFT code, r²SCAN single point with band energies (9 atoms, 360 k-points, bands at 120 k-points): 14 s on 16 vCPUs (AMD EPYC).", "Our DFT code, r²SCAN single point with density of states (9 atoms, 112 k-points, 896-point k-mesh for the density of states): 21 s on 4 vCPUs (AMD EPYC).", "Our DFT code, r²SCAN+SOC single point with density of states (9 atoms, 112 k-points, 896-point k-mesh for the density of states): 21 s on 16 vCPUs (AMD EPYC).", "Together these used 50 vCPU-minutes."]}}